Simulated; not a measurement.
{"molecule": "YF3", "what": "How yttrium trifluoride ionises, takes up an electron and breaks into ions, in the gas", "formula": "F3Y", "about": "Each species is calculated as one molecule in vacuum, in its lowest form found. Molecules are chosen to fill series, and some have never been made.", "series": ["The ions of MF3, in the gas", "The ions of YX3, in the gas", "The ions of YFₙ, in the gas", "The ions of YF₃₋ₙClₙ, in the gas", "Ions by the loss of F from MF3, in the gas", "Ions by the loss of X from YX3, in the gas", "Ions by the loss of F from YFₙ, in the gas"], "method": {"program": "PySCF 2.15.1, with density fitting. Our own code converges most of its orbitals, by direct minimisation, moves the atoms, and does some of its sums in a faster order.", "structures": "Relaxed in ωB97X-D3(BJ) and def2-TZVP (def2-SVP on C and H past 12 atoms), with core potentials beyond Kr, and with diffuse s and p functions for an anion. Differences of its forces gave the harmonic vibrations. Hirshfeld's charges and spins rest on spherical, spin-restricted Hartree–Fock atoms in their ground configurations, with fractional fillings.", "search": "A neutral's shapes, conformers and spins were searched with the learned potential OrbMol-v2, and then with DFT. Each ion was relaxed in its likely spins, first in def2-SVP, from the neutral's structure, from forms that the potential proposed and, with up to 8 atoms, from stretched and bent ones. It's the lowest form that any start reached, even if its bonds changed. Other isomers weren't searched for, and may lie lower.", "energies": "Differences of single points on those structures, with all electrons and scalar relativity (X2C), in x2c-TZVPPall with diffuse s, p and d functions (on H, x2c-TZVPall with a diffuse s). Each electronic state is the lowest found in ωB97X-D3(BJ), and the other methods start from it. Open shells are unrestricted, and so is a singlet where that was found to lower it. The main method is ωB97M-V, whose VV10 term is added after convergence, and B2GP-PLYP is a double hybrid. Each species has the spin that is lowest in ωB97M-V, unless all three other functionals put another lower. PBE0, and r²SCAN more so, tend to spread a hole or an extra electron too widely, which makes such ions too stable. An anion counts only if it holds its electron, in ωB97M-V and at its own structure, since the energy of one that doesn't depends on the basis.", "CCSD(T)": "On BHandHLYP's determinant of the same state, in x2c-QZVPPall with diffuse s to f functions (on H, x2c-TZVPPall with diffuse s and p). The empty orbitals are cut to the natural ones with fillings over about 10⁻⁴, and MP2 adds the rest. The valence is correlated, with the outer core of groups 1 to 12 and the filled d shell of groups 13 and 14. It isn't extrapolated to a complete basis.", "shared_terms": "Every method's value includes the same spin–orbit shift, from two-component X2C with Boettger's screening, in a split-valence basis, with 30% exact and 70% non-collinear Slater exchange, whose spin part is scaled where a transition metal's spin would otherwise change. In tests that scaling itself lowered a state by up to 0.14 eV (2% of an ionisation energy), and which states had it isn't recorded. The shift can also miss much of a degenerate level's lowering, which matters most in small radicals of heavy metals. Adiabatic values and thresholds are for 0 K, with the same unscaled zero-point energies. Vertical ones have none. An affinity is positive where the anion lies below the neutral.", "neutrals_whose_search_was_refined_in_PBE0-D3(BJ)_in_dft": ["YF3", "YF2"]}, "checks_against_measurements": ["On 24 measured vertical ionisation energies of transition metals' compounds (d⁰ and d¹⁰ halides and oxides, metallocenes and two carbonyls), ωB97M-V is off by a mean of 0.22 eV (2.3%), which passes the limit of 5% that was set beforehand, as do its trends. It had no case like this one, so this counts as unchecked.", "On 23 measured adiabatic ionisation energies of transition metals' compounds (small oxides, carbonyls, Cp compounds and three monofluorides), ωB97M-V is off by a mean of 0.22 eV (2.9%), which passes the limit of 5% that was set beforehand, as do its trends. Its mean signed error is -1.8%, and its largest is 0.68 eV. Its differences between related molecules are 16% off, and 37 of the 38 that are clearly not zero have the right sign. The other methods' mean errors are PBE0-D3(BJ) 2.4% on 23, r²SCAN-D4 2.7% on 23, B2GP-PLYP-D3(BJ) 7.1% on 23, CCSD(T) 1.7% on 14.", "On 36 measured adiabatic electron affinities of transition metals' compounds (mostly oxides and carbonyls, with only two halides), ωB97M-V is off by a mean of 0.20 eV (9.8%), which passes the limit of 12% that was set beforehand, as do its trends. It had no case like this one, so this counts as unchecked.", "On 14 measured vertical detachment energies (two thirds of them of metal halides' closed-shell anions), ωB97M-V is off by a mean of 0.13 eV (2.7%), but that is too few to judge. It gave no value for 1 more. Its mean signed error is -2.0%, and its largest is 0.22 eV. Its differences between related molecules are 17% off, and 5 of the 5 that are clearly not zero have the right sign. The other methods' mean errors are PBE0-D3(BJ) 11.1% on 14, r²SCAN-D4 15.0% on 14, B2GP-PLYP-D3(BJ) 5.4% on 14, CCSD(T) 1.2% on 14.", "On 16 measured thresholds of dissociative ionisation (of halomethanes, three hydrides and three carbonyls), ωB97M-V is off by a mean of 0.25 eV (2.1%), which passes the limit of 3% that was set beforehand, as do its trends. It had no case like this one, so this counts as unchecked.", "Vertical affinities and the other thresholds have no check of their own."], "check_of_the_search": "120 of these molecules, of up to 25 atoms, were drawn at random and calculated again from other starts, with twice the search. Of 63 main-group ones, 59 kept their ionisation energies and adiabatic affinity within 0.05 eV (about 0.5% of an ionisation energy), and in 1 a value changed by over 0.2 eV or only one search found the ion. Of 57 with a transition metal, 54 kept their ionisation energies and adiabatic affinity within 0.05 eV (about 0.5% of an ionisation energy), and in none a value changed by over 0.2 eV or only one search found the ion.", "check_in_a_second_code": "Psi4 1.11 repeated ωB97M-V's single points for 56 small molecules drawn at random, from its own first guess and with no search for the electronic state. Of 99 adiabatic ionisation energies and affinities, 88 agree within 0.02 eV (about 0.2% of an ionisation energy, or 1% of an affinity), and 9 differ by over 0.1 eV. In 8 of those Psi4's total energies are the higher, as they would be if it stopped in a higher state. The median difference is 0.3 meV. ", "ionisation": {"vertical_ionisation_energy": {"eV": {"ωB97M-V": 13.46, "PBE0-D3(BJ)": 12.85, "r²SCAN-D4": 12.29, "B2GP-PLYP-D3(BJ)": 13.4, "CCSD(T)": 13.8}, "agreement": "They agree on its sign, and span 1.51 eV (11% of ωB97M-V's).", "of_which_eV": {"spin–orbit": 0.0}}, "adiabatic_ionisation_energy": {"eV": {"ωB97M-V": 12.32, "PBE0-D3(BJ)": 12.15, "r²SCAN-D4": 11.91, "B2GP-PLYP-D3(BJ)": 12.53, "CCSD(T)": 12.63}, "agreement": "They agree on its sign, and span 0.72 eV (6% of ωB97M-V's).", "of_which_eV": {"zero-point": 0.0, "spin–orbit": 0.0}}, "the_ion's_relaxation_from_the_neutral's_structure_in_ωB97M-V_eV": -1.14, "the_orbital_that_is_emptied_in_ωB97M-V": {"percent_on": {"F 2p": 96}, "rms_radius_Å": 2.1, "without_that_electron_it_is_a": "doublet"}}, "attachment": {"vertical_electron_affinity": {"eV": {"ωB97M-V": 0.68, "PBE0-D3(BJ)": 0.89, "r²SCAN-D4": 0.89, "B2GP-PLYP-D3(BJ)": 0.81, "CCSD(T)": 0.77}, "agreement": "They agree on its sign, and span 0.21 eV (31% of ωB97M-V's).", "of_which_eV": {"spin–orbit": 0.0}}, "adiabatic_electron_affinity": {"eV": {"ωB97M-V": 0.9, "PBE0-D3(BJ)": 1.06, "r²SCAN-D4": 1.06, "B2GP-PLYP-D3(BJ)": 1.04, "CCSD(T)": 1.06}, "agreement": "They agree on its sign, and span 0.16 eV (18% of ωB97M-V's).", "of_which_eV": {"zero-point": 0.01, "spin–orbit": 0.0}}, "anion's_vertical_detachment_energy": {"eV": {"ωB97M-V": 1.15, "PBE0-D3(BJ)": 1.31, "r²SCAN-D4": 1.26, "B2GP-PLYP-D3(BJ)": 1.27, "CCSD(T)": 1.31}, "agreement": "They agree on its sign, and span 0.16 eV (14% of ωB97M-V's).", "of_which_eV": {"spin–orbit": 0.0}}, "the_ion's_relaxation_from_the_neutral's_structure_in_ωB97M-V_eV": -0.21, "the_extra_electron's_orbital_in_the_relaxed_anion_in_ωB97M-V": {"percent_on": {"Y 5s": 50, "Y 4d": 17, "beyond the free atoms' filled and partly filled shells": 31}, "rms_radius_Å": 2.5, "without_that_electron_it_is_a": "singlet"}}, "breaking": {"a_threshold_is": "The least energy that an electron has to bring, for two parts at rest in their lowest forms. An ion can appear later than that, since no barrier or rate of breaking is calculated, and attachment happens only at the molecule's resonances, which aren't calculated either. A negative threshold means that the step gives out energy. To break a bond into neutrals or an ion pair, an electron usually has to excite the molecule first, which can take several eV more than the energy given. Only the breaks that are listed were calculated, and another, such as one within a ligand or the loss of H2 or HX, may need less.", "breaks": [{"parts": [{"species": "YF2", "name": "yttrium difluoride", "spins": {"YF2": "doublet", "YF2⁺": "singlet", "YF2⁻": "singlet"}, "in_ωB97M-V_eV": {"adiabatic ionisation energy": 6.41, "adiabatic electron affinity": 1.19}}, {"species": "F", "name": "fluorine atom", "spins": {"F": "doublet", "F⁺": "triplet", "F⁻": "singlet"}, "in_ωB97M-V_eV": {"adiabatic ionisation energy": 17.43, "adiabatic electron affinity": 3.34}}], "thresholds": [{"bond dissociation energy at 0 K": "YF3 → YF2 + F", "eV": {"ωB97M-V": 6.72, "PBE0-D3(BJ)": 6.51, "r²SCAN-D4": 6.64, "B2GP-PLYP-D3(BJ)": 6.63, "CCSD(T)": 6.7}, "agreement": "They agree on its sign, and span 0.21 eV (3% of ωB97M-V's).", "of_which_eV": {"zero-point": -0.05, "spin–orbit": 0.0}}, {"dissociative ionisation": "e⁻ + YF3 → YF2⁺ + F + 2 e⁻", "eV": {"ωB97M-V": 13.12, "PBE0-D3(BJ)": 13.0, "r²SCAN-D4": 13.05, "B2GP-PLYP-D3(BJ)": 13.15, "CCSD(T)": 13.2}, "agreement": "They agree on its sign, and span 0.20 eV (2% of ωB97M-V's).", "of_which_eV": {"zero-point": -0.03, "spin–orbit": 0.0}, "dissociation_energy_of_YF3⁺_into_these_in_ωB97M-V_eV": 0.8}, {"dissociative ionisation": "e⁻ + YF3 → YF2 + F⁺ + 2 e⁻", "eV": {"ωB97M-V": 24.14, "PBE0-D3(BJ)": 23.94, "r²SCAN-D4": 24.16, "B2GP-PLYP-D3(BJ)": 24.0, "CCSD(T)": 24.03}, "agreement": "They agree on its sign, and span 0.22 eV (1% of ωB97M-V's).", "of_which_eV": {"zero-point": -0.05, "spin–orbit": 0.0}, "dissociation_energy_of_YF3⁺_into_these_in_ωB97M-V_eV": 11.83}, {"dissociative attachment": "e⁻ + YF3 → YF2⁻ + F", "eV": {"ωB97M-V": 5.52, "PBE0-D3(BJ)": 5.42, "r²SCAN-D4": 5.66, "B2GP-PLYP-D3(BJ)": 5.46, "CCSD(T)": 5.35}, "agreement": "They agree on its sign, and span 0.31 eV (6% of ωB97M-V's).", "of_which_eV": {"zero-point": -0.06, "spin–orbit": 0.0}, "dissociation_energy_of_YF3⁻_into_these_in_ωB97M-V_eV": 6.43}, {"dissociative attachment": "e⁻ + YF3 → YF2 + F⁻", "eV": {"ωB97M-V": 3.38, "PBE0-D3(BJ)": 3.29, "r²SCAN-D4": 3.35, "B2GP-PLYP-D3(BJ)": 3.28, "CCSD(T)": 3.36}, "agreement": "They agree on its sign, and span 0.10 eV (3% of ωB97M-V's).", "of_which_eV": {"zero-point": -0.05, "spin–orbit": 0.0}, "dissociation_energy_of_YF3⁻_into_these_in_ωB97M-V_eV": 4.28}, {"ion pair": "e⁻ + YF3 → YF2⁺ + F⁻ + e⁻", "eV": {"ωB97M-V": 9.79, "PBE0-D3(BJ)": 9.78, "r²SCAN-D4": 9.77, "B2GP-PLYP-D3(BJ)": 9.8, "CCSD(T)": 9.86}, "agreement": "They agree on its sign, and span 0.09 eV (1% of ωB97M-V's).", "of_which_eV": {"zero-point": -0.03, "spin–orbit": 0.0}}]}], "notes": ["In ωB97M-V the lowest dissociative ionisation here is e⁻ + YF3 → YF2⁺ + F + 2 e⁻, at 13.12 eV. It's the lowest in the other methods too.", "In ωB97M-V the lowest dissociative attachment here is e⁻ + YF3 → YF2 + F⁻, at 3.38 eV. It's the lowest in the other methods too."]}, "structures": [{"species": "YF3", "spin": "singlet", "in_ωB97X-D3(BJ)": {"parts": [{"part": "Y", "count": 1, "Hirshfeld_charge_e": 1.14}, {"part": "F", "count": 3, "distances_Å": {"Y–F": 2.007}, "Hirshfeld_charge_e": -0.38}], "angles_degrees": {"F–Y–F": [120]}, "zero_point_energy_eV": 0.128, "harmonic_wavenumbers_cm⁻¹": "48 136 138 567 588 588", "atoms_Å": "Y 0.000 0.000 0.000; F 0.966 -1.175 -1.309; F 0.022 1.993 -0.234; F -0.988 -0.818 1.543"}}, {"species": "YF3⁺", "spin": "doublet", "⟨S²⟩_in_ωB97M-V": 0.76, "starts_relaxed": {"by the learned potential": 18, "by DFT": 7}, "in_ωB97X-D3(BJ)": {"parts": [{"part": "Y", "count": 1, "Hirshfeld_charge_e": 1.45, "Hirshfeld_spin": -0.02}, {"part": "F", "count": 1, "distances_Å": {"Y–F": 1.912}, "Hirshfeld_charge_e": -0.28, "Hirshfeld_spin": 0.0}, {"part": "F", "count": 2, "distances_Å": {"Y–F": 2.103}, "Hirshfeld_charge_e": -0.08, "Hirshfeld_spin": 0.51}], "angles_degrees": {"F–Y–F": [56, 116]}, "zero_point_energy_eV": 0.13, "harmonic_wavenumbers_cm⁻¹": "90 104 301 362 549 685", "atoms_Å": "Y 0.000 0.000 0.000; F 1.484 -1.197 -0.140; F 0.241 1.882 -0.906; F 0.348 1.783 1.053"}}, {"species": "YF3⁻", "spin": "doublet", "⟨S²⟩_in_ωB97M-V": 0.75, "starts_relaxed": {"by the learned potential": 18, "by DFT": 7}, "in_ωB97X-D3(BJ)": {"parts": [{"part": "Y", "count": 1, "Hirshfeld_charge_e": 0.25, "Hirshfeld_spin": 0.97}, {"part": "F", "count": 3, "distances_Å": {"Y–F": 2.047}, "Hirshfeld_charge_e": -0.42, "Hirshfeld_spin": 0.01}], "angles_degrees": {"F–Y–F": [109, 110]}, "zero_point_energy_eV": 0.12, "harmonic_wavenumbers_cm⁻¹": "132 137 139 509 510 517", "atoms_Å": "Y 0.000 0.000 0.000; F 0.314 -1.149 -1.664; F -0.550 1.886 -0.571; F -1.487 -0.829 1.137"}}], "run_times": ["ωB97X-D3(BJ) relaxations of a neutral species, with its vibrations, and its single points in four functionals and with spin–orbit coupling, and its ions at that structure, its Hartree–Fock orbitals and its dipole in small fields, in PySCF, 3 runs (1 to 4 atoms): 14 to 229 s each on 4 vCPUs (AMD EPYC).", "CCSD(T) in a quadruple-zeta basis, in PySCF, 9 runs (3 to 4 atoms): 46 to 348 s each on 8 vCPUs (AMD EPYC, Intel Xeon).", "search over the ions' shapes, conformers and spins, with the learned potential OrbMol-v2, 2 runs (3 to 4 atoms): 21 to 23 s each on 4 vCPUs (AMD EPYC).", "ωB97X-D3(BJ) relaxations of a cation, with its vibrations, and its single points in four functionals and with spin–orbit coupling, in PySCF, 3 runs (1 to 4 atoms): 10 to 327 s each on 4 vCPUs (AMD EPYC).", "ωB97X-D3(BJ) relaxations of an anion, with its vibrations, and its single points in four functionals and with spin–orbit coupling, in PySCF, 3 runs (1 to 4 atoms): 13 to 347 s each on 4 vCPUs (AMD EPYC).", "CCSD(T) in a quadruple-zeta basis, in PySCF, 3 runs (1 atoms): 7 to 8 s each on 4 vCPUs (AMD EPYC)."]}